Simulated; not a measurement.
{"formula": "KLiNpTe3", "space_group": "P2_1/m", "property": "effective masses", "method": {"name": "r²SCAN+rVV10 without spin–orbit coupling or phonons, as the bare bands' conductivity masses, averaged over each edge's carriers at 300 K", "program": "The DFT code and BoltzTraP2 26.3.1", "known_error": "We have no test on magnets or on bands as narrow as its electrons', whose masses depend strongly on the functional, and whose real carriers often hop as small polarons."}, "notes": ["A carrier's mass is the harmonic mean over directions.", "The distance to the next band is the least at one k-point, among the states within 0.1 eV of the edge.", "The masses are averaged over magnetic domains.", "The moments are held in their order, which a real crystal may have lost at 300 K. Another order, even of nearly the same energy, can halve or double a heavy mass.", "Values are capped at 50 mₑ. A heavier mass is only rough, and the interpolation's noise can make it far too light.", "In reality an actinide's 5f bands are much changed by spin–orbit coupling and by correlation, which are left out, so the figures for any edge that is made of them are only a rough guide.", "The remaining notes are on the crystal's structure and ground state.", "A partly filled 5f shell has several states in r²SCAN, and a calculation can end in one that is up to 0.1 eV per atom above the lowest, with another gap and another ranking of the magnetic orders.", "The ground state's moments on neptunium are the spins alone, without the orbital moments that spin–orbit coupling brings. The real moments on neptunium, and their order, may be quite different, or they may vanish.", "With moments on an open 5f shell, the gap in r²SCAN+rVV10 was typically one to two thirds of HSE06's in our tests, both without spin–orbit coupling, which may narrow them.", "r²SCAN+rVV10 can choose the wrong magnetic order, or give one to a crystal that really has none."], "caution": "Some of these results are doubtful; see the notes after them.", "structure": {"cell": {"a": 9.401, "b": 4.513, "c": 10.013, "beta": 105.47}, "sites": [["K", "2e", 0.2023, 0.25, 0.2528], ["Li", "2e", 0.0808, 0.25, 0.5912], ["Np", "2e", 0.6801, 0.25, 0.156], ["Te", "2e", 0.1109, 0.25, 0.8729], ["Te", "2e", 0.5443, 0.25, 0.8376], ["Te", "2e", 0.7773, 0.25, 0.4642]], "relaxed_in": "r²SCAN+rVV10", "starting_structure": "a calculated one from the Alexandria database"}, "values": {"electron_mass_mₑ": 14, "electron_masses_by_direction_mₑ": {"at 4° from [101]": 5.6, "along [10−1]": 44, "along b": "over 50"}, "electron_density_of_states_mass_mₑ": 8.6, "effective_density_of_conduction_states_at_300_K_per_cm3": 6.4e+20, "distance_to_the_next_conduction_band_of_its_spin_eV": 0.03, "hole_mass_mₑ": 2.4, "hole_masses_by_direction_mₑ": {"along b": 0.94, "at 17° from the normal to the ab plane": 8.3, "at 17° from a": 17}, "hole_density_of_states_mass_mₑ": 5.1, "effective_density_of_valence_states_at_300_K_per_cm3": 2.9e+20, "distance_to_the_next_valence_band_of_its_spin_eV": 0.01}, "ground_state": {"method": "r²SCAN+rVV10", "program": "dft", "energy_above_hull_meV_per_atom": 45, "magnetic_order": "antiferromagnetic"}, "notes_on_the_results": {"notes": ["Electrons: 5.62 mₑ at 4° from [101], 43.6 along [10−1] and 54 along b, with a harmonic mean of 13.7. Their density-of-states mass, with all bands and valleys, is 8.65 mₑ. At the edge's own wavevector, the next band of its spin lies 0.19 eV higher. Among the states within 0.1 eV of the edge, that vertical distance falls to about 0.03 eV.", "The gap of these bands, 0.80 eV, is well under HSE06's, 1.36, so their edges may be other states than the real ones, or have other shapes.", "The magnetic cell is twice as large as the crystal's primitive cell. That folds the bands, so the next band can be the same one, brought from another wavevector.", "The remaining notes are on the crystal's structure and ground state.", "The ground state's band edges weren't searched for again with spin–orbit coupling, so its gap with that may be too wide."]}, "run_times": {"this_property": ["r²SCAN+rVV10 single point with band energies, with its SCF unconverged, 5 runs (24 atoms, 48 k-points, spin-polarised): from 9.2 min (bands at 37 k-points) to 14 min (bands at 283 k-points) on 16 vCPUs (Intel Xeon), summing to 59 min.", "r²SCAN+rVV10 single point with band energies, 5 runs (24 atoms, 48 k-points, spin-polarised): from 10 min (bands at 264 k-points) to 35 min (bands at 320 k-points) on 32 vCPUs, summing to 97 min.", "BoltzTraP2, band interpolation and Boltzmann transport (24 atoms, 30 bands, 548 irreducible k-points): 7 s on 4 vCPUs (Intel Xeon).", "Together these used 67 vCPU-hours."]}}